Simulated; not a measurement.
{"formula": "Rb2ZrSe3", "space_group": "Cmcm", "property": "electric field gradients and quadrupole couplings", "method": {"name": "r²SCAN+rVV10", "program": "dft", "known_error": "In our tests on 74 crystals, 83 quadrupole couplings of various elements lay typically 10% from the measured ones, and within 25% four times in five, though small ones can be far off."}, "notes": ["The gradients are for atoms at rest. Vzz is the tensor's principal value of largest size. A coupling is the size of eQVzz/h, for the isotope's tabulated quadrupole moment Q (Stone, IAEA, INDC(NDS)-0833, 2021). A site's number counts its element's sites in the structure's order.", "The remaining notes are on the crystal's structure and ground state.", "The gap in r²SCAN+rVV10 is typically 20 to 30% too narrow, by our tests."], "caution": "Some of these results are doubtful; see the notes after them.", "structure": {"cell": {"a": 12.544, "b": 9.136, "c": 7.108}, "sites": [["Rb", "8g", 0.1562, 0.1674, 0.25], ["Zr", "4c", 0, 0.5857, 0.25], ["Se", "4c", 0, 0.8562, 0.25], ["Se", "8e", 0.3557, 0, 0]], "relaxed_in": "r²SCAN+rVV10", "starting_structure": "a calculated one from the Alexandria database"}, "values": {"sites": {"Rb": {"Vzz_1e21_V_per_m2": -3.2, "asymmetry": 0.93, "Vzz_axis": "along b", "isotope": "87Rb", "quadrupole_coupling_size_MHz": 10.3, "highest_NQR_line_MHz": 5.87}, "Zr": {"Vzz_1e21_V_per_m2": 3.27, "asymmetry": 0.91, "isotope": "91Zr", "quadrupole_coupling_size_MHz": 13.9, "highest_NQR_line_MHz": 3.74}, "Se1": {"Vzz_1e21_V_per_m2": -4.26, "asymmetry": 0.39}, "Se2": {"Vzz_1e21_V_per_m2": -2.08, "asymmetry": 0.17}}}, "ground_state": {"method": "r²SCAN+rVV10", "program": "dft", "energy_above_hull_meV_per_atom": 0, "magnetic_order": "none"}, "notes_on_the_results": {"notes": ["Where the asymmetry is near 1, Vzz's sign and axis say little.", "The remaining notes are on the crystal's structure and ground state.", "Learned potentials relaxed some other structures of this formula and put them higher, and DFT didn't calculate them, so one may still be lower."]}, "run_times": {"this_property": ["r²SCAN+rVV10 single point with electric field gradients (12 atoms, 90 k-points): 35 s on 4 vCPUs (Intel Xeon)."]}}